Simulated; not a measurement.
{"title": "On LaF₃(0001), one La atom takes 3 CH₃COO in exchange for the surface's halide", "sort": "ligand exchange", "process": "A model of a step in thermal atomic layer etching. Materials and reagents are varied systematically, so this pair needn't be a known or workable etch.", "surface": "LaF₃(0001). The reacting atom is one of the top La atoms, chosen for its low coordination. It starts with 9 F as neighbours, of which no F is terminal.", "notation": "Each energy is that of its equation's right side less the left, so it's negative where energy is released. What isn't in square brackets is a gas.", "series": [{"series": "On fluorides and fluorinated surfaces, a metal atom takes 3 CH₃COO in exchange for the surface's halide", "what_changes": "the surface", "here": "LaF₃(0001)"}, {"series": "On LaF₃(0001), one La atom takes 3 of an anionic ligand in exchange for the surface's halide", "what_changes": "the ligand", "here": "CH₃COO"}, {"series": "On LaF₃(0001), one La atom takes one CH₃COO after another", "what_changes": "their number", "here": 3}, {"series": "On fluorides and fluorinated surfaces, a metal atom takes as many CH₃COO as its valence", "what_changes": "the surface", "here": "LaF₃(0001)"}], "method": {"slab": "The slab was cut from the crystal, at r²SCAN+rVV10's lattice, as a stoichiometric and nonpolar one whose ending the learned potential PET-MAD chose. Both its sides were relaxed in r²SCAN+rVV10 before its lowest atoms were held. For this record DFT relaxed all but the 24 held atoms of the slab's 108 (La₂₇F₈₁), in a periodic cell of 12.39 by 12.39 Å at 60° (1.33 nm²) that is 30 Å high.", "dft": "Plane-wave PAW DFT in our DFT code, with a cutoff of 570 eV (around which the plane waves fade out), the Γ point alone, Gaussian smearing of 0.02 eV and a dipole correction. Each gas is one molecule in a box, at the same cutoff. Structures were converged on r²SCAN+rVV10's own forces, to 0.03 eV/Å unless a doubt says otherwise, by our optimiser, in which a learned potential only chooses the next point. Each energy is then a single point with a search for lower electronic states, magnetic ones included. The values in HSE06-D3(BJ), rev-vdW-DF2, RPBE and ωB97M-V are such single points on r²SCAN+rVV10's structures, and not those methods' own minima or saddles. RPBE has no dispersion term, so can put a state that dispersion binds, as it does a large adsorbed molecule, far too high.", "search": "Each changed surface was searched with the potential PET-MAD-S 1.6, learned from r²SCAN without spin, with D3(BJ) added, in 480 to 528 relaxations from random starts, short hot dynamics, ligands placed anew and hops of anions. Only forms in which every ligand is whole and bonded to the reacting atom, and no other metal atom has moved by over 1.6 Å, were counted. Those counts include a deeper search, from new starts and with more moves of anions, for the surface with 2 CH₃COO on its La atom and 2 F fewer, the surface with 3 CH₃COO on its La atom and 3 F fewer and the surface without its La atom and 3 F. The vacancy was also searched without the limit on moves, which gained 0.1 eV at most. Molecules' shapes and spins were searched with the learned potential OrbMol-v2. DFT relaxed the lowest one or few of each, and its own lowest is given. A lower form may exist.", "crystal": "The bulk crystal is LaF₃ in the space group P-3c1, relaxed in r²SCAN+rVV10, with a 4×4×3 mesh of k-points."}, "known_errors": ["This sort missed our check against the temperatures at which chlorosilanes and TiCl₄ begin to etch fluoride powders, which tests only an order. Over 17 cases, the energy of an atom's whole removal from one flat face in r²SCAN+rVV10 put 28 of 38 like pairs (74%) in the measured order, where the mark was 75% and chance gives 50%. Those cases rest on seven slabs, and no other ligand or sort of surface was tested.", "A search with twice the effort and another seed led DFT to a form of one of the changed surfaces over 0.1 eV lower in 11 of 46 repeated cases (by up to 1.33 eV). Those repeats were made without any deeper search. On halides, slabs with 1.5 to 2.1 times the atoms changed 12 cases' energies by 0.076 eV on average (2.1% of their mean size), and by at most 0.22. VASP, on the same structures and where it found the same total moments, changed 26 cases' energies by 0.035 eV on average (1.3% of their mean size), and by at most 0.18. A finer k-mesh changed 24 cases' energies by 0.007 eV on average (0.2% of their mean size), and by at most 0.08.", "With two or more ligands on the atom, one search alone can miss a far lower form. ", "Molecules and crystals passed our check of the changes between like cases, against measured or tabulated enthalpies, which include the vibrations that these energies lack. r²SCAN+rVV10's mean errors, with their shares of the enthalpies' mean size, were 0.17 eV (5%) for 19 sublimations of halides, 0.10 eV (9%) for 13 gaseous dimers and adducts, 0.31 eV (33%) for 9 gas reactions that each exchange two to four F for Cl (half of it from InF₃ alone) and 0.33 eV (35%) for 4 reactions that form gaseous acetylacetonates. In the first two groups its values mostly lie above the enthalpies. On r²SCAN+rVV10's structures the four shares were 4, 8, 50 and 52% in HSE06-D3(BJ); 11, 10, 39 and 46% in rev-vdW-DF2; 43, 42, 41 and 53% in RPBE; 4, 5, 35 and 24% in ωB97M-V.", "Energies are electronic ones, extrapolated to no smearing, with no zero-point, thermal or entropy terms and no spin–orbit coupling. They hold for this slab and coverage, and the slab's size wasn't varied for this case.", "These are differences between minima. No barrier was calculated, nor any decomposition of the ligands, and each gas is the one written molecule, though some would condense or form larger ones."], "values": [{"quantity": "energy to take up the last ligand from its acid", "definition": "[the surface with 2 CH₃COO on its La atom and 2 F fewer] + CH₃COOH → [the surface with 3 CH₃COO on its La atom and 3 F fewer] + HF", "eV": {"r²SCAN+rVV10": -0.08, "HSE06-D3(BJ)": -0.25, "rev-vdW-DF2": -0.11, "RPBE": 0.21, "ωB97M-V": -0.19}, "agreement": "The 4 methods with dispersion agree on the sign, and span 0.17 eV. RPBE, without dispersion, has the opposite sign to r²SCAN+rVV10."}, {"quantity": "energy for the atom to leave with its ligands", "definition": "[the surface with 3 CH₃COO on its La atom and 3 F fewer] → [the surface without its La atom and 3 F] + La(CH₃COO)₃", "eV": {"r²SCAN+rVV10": 6.36, "HSE06-D3(BJ)": 6.13, "rev-vdW-DF2": 5.43, "RPBE": 2.13, "ωB97M-V": 6.7}, "agreement": "The 4 methods with dispersion agree on the sign, and span 1.27 eV, or 20% of r²SCAN+rVV10's value. RPBE, without dispersion, has the same sign as r²SCAN+rVV10."}, {"quantity": "energy for the atom to leave as its plain halide", "definition": "[the starting surface] → [the surface without its La atom and 3 F] + LaF₃", "eV": {"r²SCAN+rVV10": 6.3, "HSE06-D3(BJ)": 5.88, "rev-vdW-DF2": 5.32, "RPBE": 3.04, "ωB97M-V": 6.5}, "agreement": "The 4 methods with dispersion agree on the sign, and span 1.18 eV, or 19% of r²SCAN+rVV10's value. RPBE, without dispersion, has the same sign as r²SCAN+rVV10."}, {"quantity": "energy of the whole removal from this site", "definition": "[the starting surface] + 3 CH₃COOH → [the surface without its La atom and 3 F] + La(CH₃COO)₃ + 3 HF", "eV": {"r²SCAN+rVV10": 6.02, "HSE06-D3(BJ)": 5.51, "rev-vdW-DF2": 5.19, "RPBE": 3.28, "ωB97M-V": 6.11}, "agreement": "The 4 methods with dispersion agree on the sign, and span 0.92 eV, or 15% of r²SCAN+rVV10's value. RPBE, without dispersion, has the same sign as r²SCAN+rVV10."}, {"quantity": "energy of the whole removal from the bulk crystal", "definition": "[one La atom's share of the bulk crystal] + 3 CH₃COOH → La(CH₃COO)₃ + 3 HF", "eV": {"r²SCAN+rVV10": 4.29, "HSE06-D3(BJ)": 4.04, "rev-vdW-DF2": 3.8, "RPBE": 2.61, "ωB97M-V": 4.34}, "agreement": "The 4 methods with dispersion agree on the sign, and span 0.54 eV, or 13% of r²SCAN+rVV10's value. RPBE, without dispersion, has the same sign as r²SCAN+rVV10."}], "states": {"about": "All of these are r²SCAN+rVV10's, unless a key names another method. An atom's number is its place in the cell, and a bonded neighbour is any atom within about 1.3 times the sum of the covalent radii. A slab's gap and edges are those of the whole thin slab at its k-points, surface states and underside included, so they aren't the material's own. Where a molecule has no bound empty level, its LUMO is a state of its box. The dipole is the whole cell's, and is positive where its positive end is on top. Numbers differ from state to state. Positions are those of the reacting atom, its ligands and their bonded neighbours, or of the atoms around a vacancy, with the vacuum along +z.", "each": [{"state": "the starting surface", "formula": "La₂₇F₈₁", "bonded_neighbours_Å": {"La27": "9 F at 2.37 to 2.97"}, "bonds_that_tie_it_to_the_surface_Å": {"La27": [2.37, 2.41, 2.42, 2.43, 2.48, 2.49, 2.51, 2.59, 2.97]}, "bader_charges_e": {"La27": 2.39}, "gap_eV": {"r²SCAN+rVV10": 6.93, "HSE06-D3(BJ)": 9.03}, "band_edges_from_the_vacuum_eV": {"r²SCAN+rVV10": {"highest_filled": -8.97, "lowest_empty": -2.04}, "HSE06-D3(BJ)": {"highest_filled": -10.04, "lowest_empty": -1.01}}, "dipole_e_Å": 0.01, "positions_Å": "La27 4.07 2.27 14.47; F65 6.55 1.16 13.26; F75 4.26 2.13 12.07; F83 3.93 4.47 13.26; F84 1.91 1.52 13.26; F85 4.13 0.00 13.67; F86 2.06 3.58 15.10; F87 6.19 3.58 14.66; F98 5.65 0.96 15.67; F99 2.54 0.83 15.67"}, {"state": "the surface with 2 CH₃COO on its La atom and 2 F fewer", "formula": "La₂₇C₄H₆O₄F₇₉", "other_starts_relaxed_by_dft_lie_higher_by_eV": [0.02, 0.02, 0.02], "bonded_neighbours_Å": {"La27": "8 F at 2.41 to 3.05, O114 2.52, O107 2.59"}, "bonds_that_tie_it_to_the_surface_Å": {"La27": [2.41, 2.44, 2.47, 2.48, 2.5, 2.52, 2.62, 3.05]}, "ligands'_bonds_to_metal_atoms_Å": ["CH₃COO: O107–La7 2.54, O107–La27 2.59, O110–La19 2.52", "CH₃COO: O114–La27 2.52, O117–La5 2.67, O117–La22 2.55"], "rise_from_its_starting_place_Å": 0.06, "bader_charges_e": {"La27": 2.38, "O107": -1.32, "O110": -1.26, "O114": -1.27, "O117": -1.31, "sum over the ligands": -1.52}, "gap_eV": {"r²SCAN+rVV10": 5.22, "HSE06-D3(BJ)": 6.98}, "dipole_e_Å": 0.28}, {"state": "the surface with 3 CH₃COO on its La atom and 3 F fewer", "formula": "La₂₇C₆H₉O₆F₇₈", "other_starts_relaxed_by_dft_lie_higher_by_eV": [0.02, 0.02, 0.03], "bonded_neighbours_Å": {"La27": "F86 2.42, F75 2.44, F85 2.44, F83 2.45, F96 2.50, F84 2.74, F65 2.85, O113 2.48, O109 2.67, O120 2.72"}, "bonds_that_tie_it_to_the_surface_Å": {"La27": [2.42, 2.44, 2.44, 2.45, 2.5, 2.74, 2.85]}, "ligands'_bonds_to_metal_atoms_Å": ["CH₃COO: O106–La7 2.49, O109–La19 2.55, O109–La27 2.67", "CH₃COO: O113–La27 2.48, O116–La14 2.39", "CH₃COO: O120–La22 2.51, O120–La27 2.72, O123–La5 2.52"], "rise_from_its_starting_place_Å": 0.07, "bader_charges_e": {"La27": 2.38, "O106": -1.28, "O109": -1.31, "O113": -1.28, "O116": -1.31, "O120": -1.32, "O123": -1.26, "sum over the ligands": -2.3}, "gap_eV": {"r²SCAN+rVV10": 5.35, "HSE06-D3(BJ)": 7.1}, "band_edges_from_the_vacuum_eV": {"r²SCAN+rVV10": {"highest_filled": -6.82, "lowest_empty": -1.47}, "HSE06-D3(BJ)": {"highest_filled": -7.73, "lowest_empty": -0.64}}, "dipole_e_Å": 0.47, "positions_Å": "La5 1.99 5.81 14.50; La7 6.30 -1.32 14.55; La14 2.08 -1.14 14.43; La19 8.38 2.40 14.50; La22 6.24 6.05 14.47; La27 4.28 2.42 14.54; F65 6.50 1.04 13.40; F75 4.23 1.98 12.15; F83 3.76 4.44 13.26; F84 2.00 1.30 13.53; F85 4.21 -0.02 14.42; F86 6.28 3.67 13.99; F96 2.06 3.42 15.11; O106 6.05 -0.16 16.74; C107 6.40 1.01 16.97; C108 6.86 1.41 18.34; O109 6.42 1.92 16.06; H110 6.65 0.63 19.07; H111 7.94 1.58 18.30; H112 6.39 2.35 18.63; O113 3.66 1.76 16.85; C114 2.96 0.78 17.20; C115 3.11 0.23 18.59; O116 2.15 0.20 16.42; H117 3.87 -0.55 18.54; H118 3.45 1.00 19.28; H119 2.18 -0.22 18.93; O120 4.61 4.76 15.88; C121 3.93 5.07 16.95; C122 4.53 4.72 18.27; O123 2.81 5.61 16.87; H124 4.38 3.64 18.40; H125 5.60 4.91 18.27; H126 4.03 5.25 19.08"}, {"state": "CH₃COOH", "formula": "C₂H₄O₂", "bonded_neighbours_Å": {"H1": "O2 0.97"}, "bader_charges_e": {"H1": 0.59, "O5": -1.23}}, {"state": "HF", "formula": "HF", "bonded_neighbours_Å": {"H1": "F2 0.92"}, "bader_charges_e": {"H1": 0.72, "F2": -0.72}}, {"state": "the surface without its La atom and 3 F", "formula": "La₂₆F₇₈", "other_starts_relaxed_by_dft_lie_higher_by_eV": [0.05, 0.15], "bonded_neighbours_Å": {"F82": "La15 2.37, La26 2.47, La14 2.67", "F73": "La25 2.37, La26 2.58, La24 2.66", "F81": "La5 2.45, La24 2.46, La22 2.61", "F94": "La7 2.43, La19 2.55, La25 2.61", "F84": "La19 2.33, La22 2.37", "F83": "La7 2.31, La14 2.42", "F95": "La14 2.32, La15 2.37", "La15": "8 F at 2.37 to 2.96"}, "gap_eV": {"r²SCAN+rVV10": 6.39, "HSE06-D3(BJ)": 8.53}, "dipole_e_Å": 0.2, "positions_Å": "La15 0.14 2.26 14.46; F73 4.30 2.24 11.92; F81 4.04 4.77 13.41; F82 2.01 1.29 13.35; F83 4.10 -0.75 15.29; F84 -5.83 3.83 15.07; F94 6.53 1.07 13.49; F95 1.17 0.60 15.81"}, {"state": "La(CH₃COO)₃", "formula": "LaC₆H₉O₆", "bonded_neighbours_Å": {"La1": "O9 2.44, O16 2.44, O2 2.44, O5 2.44, O19 2.44, O12 2.45, C3 2.81, C17 2.81, C10 2.81"}, "bader_charges_e": {"La1": 2.25, "O2": -1.27, "O5": -1.27, "O9": -1.27, "O12": -1.26, "O16": -1.27, "O19": -1.27}, "homo_lumo_gap_eV": {"r²SCAN+rVV10": 5.35, "HSE06-D3(BJ)": 7.04}, "positions_Å": "La1 10.75 8.14 9.87; O2 12.34 6.63 8.79; C3 13.02 7.59 8.31; C4 14.21 7.29 7.45; O5 12.68 8.80 8.53; H6 14.91 8.13 7.46; H7 13.86 7.14 6.43; H8 14.69 6.38 7.78; O9 8.63 7.28 9.04; C10 8.24 8.42 8.65; C11 6.89 8.56 8.01; O12 8.98 9.45 8.80; H13 6.77 7.80 7.24; H14 6.13 8.37 8.77; H15 6.76 9.56 7.60; O16 10.76 7.28 12.15; C17 11.00 8.43 12.65; C18 11.10 8.58 14.14; O19 11.12 9.45 11.90; H20 11.59 7.72 14.57; H21 10.09 8.62 14.54; H22 11.62 9.50 14.40"}, {"state": "LaF₃", "formula": "LaF₃", "bonded_neighbours_Å": {"La1": "F2 2.10, F3 2.10, F4 2.10"}, "bader_charges_e": {"La1": 2.24, "F4": -0.75}}]}, "run_times": ["r²SCAN+rVV10 relaxation in our DFT code, with the learned potential PET-MAD choosing the steps, 15 runs (104 to 126 atoms): 36 to 106 s each on 16 vCPUs (AMD EPYC).", "r²SCAN+rVV10 single point in our DFT code, with a search for lower electronic states, 15 runs (104 to 126 atoms): 54 to 99 s each on 16 vCPUs (AMD EPYC).", "search for low forms with the learned potential PET-MAD and D3(BJ), 9 runs (104 to 126 atoms): 1,548 to 3,701 s each on 16 vCPUs (AMD EPYC, Intel Xeon).", "search for low forms with the learned potential PET-MAD and D3(BJ) (108 atoms): 1,878 s on 32 vCPUs (AMD EPYC).", "rev-vdW-DF2 single point in our DFT code, with a search for lower electronic states, 5 runs (104 to 126 atoms): 42 to 74 s each on 16 vCPUs (AMD EPYC).", "RPBE single point in our DFT code, with a search for lower electronic states, 5 runs (104 to 126 atoms): 34 to 50 s each on 16 vCPUs (AMD EPYC).", "HSE06-D3(BJ) single point in our DFT code, with a search for lower electronic states, 3 runs (104 to 120 atoms): 15 to 22 s each on one H100.", "ωB97M-V single point in our DFT code, with a search for lower electronic states, 4 runs (104 to 126 atoms): 33 to 38 s each on one H200.", "ωB97M-V single point in our DFT code, with a search for lower electronic states (120 atoms): 42 s on one H100.", "HSE06-D3(BJ) single point in our DFT code, with a search for lower electronic states, 2 runs (104 to 126 atoms): 16 to 20 s each on one H200.", "search for a molecule's low forms with the learned potential OrbMol-v2, 4 runs (2 to 22 atoms): 14 to 101 s each on 8 vCPUs (AMD EPYC, Intel Xeon).", "r²SCAN+rVV10 relaxation of a molecule in our DFT code, with the learned potential OrbMol-v2 choosing the steps, 4 runs (2 to 22 atoms): 12 to 36 s each on 16 vCPUs (AMD EPYC).", "r²SCAN+rVV10 single point of a molecule in our DFT code, with a search for lower electronic states, 3 runs (2 to 8 atoms): 30 to 40 s each on 8 vCPUs (AMD EPYC).", "rev-vdW-DF2 single point of a molecule in our DFT code, with a search for lower electronic states, 3 runs (2 to 8 atoms): 18 to 25 s each on 8 vCPUs (AMD EPYC).", "RPBE single point of a molecule in our DFT code, with a search for lower electronic states, 3 runs (2 to 8 atoms): 9 to 13 s each on 8 vCPUs (AMD EPYC).", "HSE06-D3(BJ) single point of a molecule in our DFT code, with a search for lower electronic states, 3 runs (2 to 8 atoms): 19 to 28 s each on 8 vCPUs (AMD EPYC).", "ωB97M-V single point of a molecule in our DFT code, with a search for lower electronic states, 3 runs (2 to 8 atoms): 66 to 117 s each on 8 vCPUs (AMD EPYC).", "r²SCAN+rVV10 single point of a molecule in our DFT code, with a search for lower electronic states (22 atoms): 63 s on 16 vCPUs (AMD EPYC).", "rev-vdW-DF2 single point of a molecule in our DFT code, with a search for lower electronic states (22 atoms): 30 s on 16 vCPUs (AMD EPYC).", "RPBE single point of a molecule in our DFT code, with a search for lower electronic states (22 atoms): 24 s on 16 vCPUs (AMD EPYC).", "HSE06-D3(BJ) single point of a molecule in our DFT code, with a search for lower electronic states (22 atoms): 14 s on one H200.", "ωB97M-V single point of a molecule in our DFT code, with a search for lower electronic states (22 atoms): 40 s on one H200.", "r²SCAN+rVV10 single point of the bulk crystal in our DFT code, with a search for lower electronic states (24 atoms): 11 s on 16 vCPUs (AMD EPYC).", "rev-vdW-DF2 single point of the bulk crystal in our DFT code, with a search for lower electronic states (24 atoms): 9 s on 16 vCPUs (AMD EPYC).", "RPBE single point of the bulk crystal in our DFT code, with a search for lower electronic states (24 atoms): 9 s on 16 vCPUs (AMD EPYC).", "HSE06-D3(BJ) single point of the bulk crystal in our DFT code, with a search for lower electronic states (24 atoms): 364 s on 16 vCPUs (AMD EPYC).", "ωB97M-V single point of the bulk crystal in our DFT code, with a search for lower electronic states (24 atoms): 36 s on one H200."]}